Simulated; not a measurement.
{"film": "amorphous Ga₂O₃", "defect": "a doubly ionised oxygen vacancy", "series": "Oxygen vacancies in whole cells of amorphous In–Ga–Zn oxides, from film to film", "method": "Plane-wave PAW DFT in our DFT code, at the one k-point (¼, ¼, ¼) and at the film's own fixed lattice. r²SCAN found the structures, with the middle of a smooth cutoff at 330 eV in the searches and then at 540 eV. HSE06, DD-PBE0 and HISS are single points at those structures, at 510 eV. DD-PBE0 has 1/ε∞ = 0.307 of exact exchange, by the film's calculated ε∞, and HISS is a double range-separated hybrid. An even number of electrons was relaxed without spin, and then tested for a lower magnetic state in r²SCAN, but not in the hybrids. \"HSE06, relaxed\" has each structure converged again in HSE06. The search alone was at the k-point (½, ½, ½). A site is named by the metals about its O in the perfect film. A vacancy's site is the O's place that is left over when all O are matched to those by the least movement. The vacancy was relaxed at every O, and again with each near O halfway into it. Further starts came from a learned potential, which relaxed nine hard shakes at every O, and annealed the 16 lowest sites for 16 ps at up to 900 K. The neutral vacancy was relaxed at every O and about the lowest ionised forms, with metals drawn together, but had no anneal of its own, which may raise the level. A neutral form counts only if it keeps its electrons, though one that gives them to the conduction band may lie lower. A minimum or a hop wasn't kept if its atoms that move over 0.5 Å (16 or more, for a neutral form) form a chain across the cell, and so join their own images. A glass can relax for good when it's disturbed. So at low or limiting minima the defect was undone and the film relaxed, and any gain of over 0.05 eV was added back there, and at each minimum that is nearer to that film than to the first. That test can miss a gain, so a low site may still owe some of its depth to one. It can also find a gain that a form hadn't taken, which puts that form too high. A vacancy's O was put back in its own place and in other holes, 24 of them for the lowest sites. A minimum's chain across the cell was counted from the first film. But once the search had ended, up to two refused minima of charge +2 were tested further, if they lay over 0.05 eV under the lowest and had no chain as counted from a film that had relaxed for good. Each was kept if it stayed that low after more tests for a gain, and also after allowing for its change against plain vacancies in a cell four times as large. A gain that those tests found was also added back at any kept minimum that is nearer to its film than to every earlier one. The table's energies are r²SCAN single points at 540 eV on the search's structures. An O's lowest minimum may also be one that the search for hops came upon, and the low sites were searched hardest. The cell's lowest were relaxed again at 540 eV. A linear fit of ours, of the hybrids' energies to interatomic distances, then picked any further minima of charge +2 that a hybrid might put under the lowest, and up to three of those were converged too. One was passed over if it lay in another relaxed film, or if its own or a neighbour's undoing showed a gain in r²SCAN, or by that fit one of over half its depth in a hybrid. No value is the fit's. A formation energy has the Fermi level at the same method's conduction edge, with the atoms at rest, counts O from ½O₂ and H from ½H₂, and has Kumagai and Oba's correction for a charge's images, as the mean over the cell's converged structures at that charge. The level is the Fermi level at which the lowest forms that were found at the two charges tie, wherever they lie in the cell. It's counted from that edge, so one in the gap is negative. Lengths, charges and harmonic wavenumbers are r²SCAN's. In, Ga and Zn count as bonded to O within 2.65, 2.35 and 2.5 Å, and to H within 2.45, 2.2 and 2.25. A bond to O is broken or made if it passes that by 0.15 Å on both sides.", "film's_making": "The film is modelled by 8 cubic, periodic and stoichiometric cells of 180 atoms, with no surface and no hydrogen of their own. A learned potential cooled each from a melt, at 10 K/ps from 1,900 to 700 K, at no pressure. r²SCAN relaxed the cells to zero pressure, though a cube keeps a shear stress of about 1 GPa, and aged them: it put a vacancy (neutral, and +2) or a proton at each O, or a hydride beside each metal atom, relaxed, undid that and relaxed again, and kept any form that was over 0.04 eV lower with no O–O or metal–metal bond. A wider search can still find lower ones. A sputtered or ALD film isn't made so, and its structure may differ.", "known_errors": "In six cells of different compositions, r²SCAN's search for the ionised vacancy went on with more starts at every O, about 65% more hops and a longer anneal at 1,000 K, which lowered the lowest site in two, by 0.05 and 0.15 eV (2 and 10% of the long-range barrier). None of those cells was of lowered density. A minimum that is nearer to several relaxed films than to the first takes the greatest of their gains, which may be too much. At the search's own sites every method takes r²SCAN's gain, which the lowest has in about a third of the cells. Some of a site's depth in a hybrid may be a gain of the film's that r²SCAN lacks. The remaining tests were of defects at single sites in such films. Forms in five compositions were relaxed again in cells eight times as large, in r²SCAN at the lower cutoff and with no new search. Some bare vacancies then gave their electrons to the band, and fell by 0.4 to 1.5 eV (30% of r²SCAN's gap or more), so the small cell can hold forms that a film wouldn't. They were all three neutral ones whose filled level lay within 0.3 eV of the conduction edge, three of 13 from there to 0.7, and seven of nine at +1 within 0.6, but none of 13 deeper forms. With electrons kept at the defect, 39 levels moved by 0.05 eV (root mean square; 4% of that gap), and 81 formation energies by 0.06, but 20 others, in which more than five atoms move over 0.5 Å, by 0.18 (15%). At the same structures, 16 r²SCAN levels differed in VASP by 0.04 eV, and 40 formation energies by 0.07 (root mean squares; 3 and 5% of the gap). From each method's conduction edge, 29 levels lay on average 0.57 eV higher in r²SCAN than in the RPA with G₀W₀'s edge, and 0.40 higher in HSE06 (19 and 14% of G₀W₀'s gap). DD-PBE0's and HISS's differed from the RPA's by 2 and 5% of it (root mean squares), though their gaps are 17% wider.", "lab_check": "We found no measured thermodynamic level or formation energy of this defect in an amorphous film, so those and their trends with composition are unchecked. In crystalline ZnO, each method makes the vacancy deep, with no stable +1 charge, as is observed. Its filled level's depth there was 32% (1.0 eV) less than its absorption peak's energy in HSE06, which misses our bar of 0.8 eV, and 9 to 11% less in DD-PBE0 and HISS. With no bar set, 53 neutral vacancies' filled levels in amorphous InGaZnO₄ were compared with the mean optical depths of states in two sorts of transistor, which were put down to vacancies only by comparison with DFT. On average HSE06's were 17 and 31% too shallow, DD-PBE0's 36 and 13% too deep, and HISS's within 15%. HSE06's gap of amorphous InGaZnO₄ is 21% under measured ones, and DD-PBE0's and HISS's are 8 to 9% over.", "cell": {"name": "cell 8", "atoms": "Ga72 O108", "side_Å": 12.96, "film's_density_g/cm³": 5.26, "defects_per_cm³": "5e+20"}, "table_in_r²SCAN": {"columns": "the O that was taken out and its metals; after a plain relaxation, the O whose place is vacant, the furthest move of an atom in Å and the energy; and the energy of the lowest minimum that was found with the first O's place vacant. Energies are in eV, over the table's lowest.", "rows": ["72 Ga2 72 0.9 1.63 1.37", "73 Ga3 73 1.3 2.63 2.63", "74 Ga3 74 0.9 1.79 1.75", "75 Ga3 75 1.6 2.12 2.12", "76 Ga3 76 1.0 2.60 2.54", "77 Ga3 77 0.8 1.20 1.01", "78 Ga3 78 1.0 1.36 0.76", "79 Ga3 79 1.5 1.11 1.04", "80 Ga3 80 0.7 1.75 1.75", "81 Ga3 83 2.2 1.63 2.39", "82 Ga3 82 1.2 1.80 1.80", "83 Ga3 83 0.7 1.02 0.76", "84 Ga3 84 1.1 1.02 1.02", "85 Ga3 85 1.1 1.44 1.44", "86 Ga3 86 0.7 1.86 1.86", "87 Ga3 93 2.0 0.82 1.31", "88 Ga3 88 1.5 2.03 2.03", "89 Ga3 89 0.7 0.67 0.65", "90 Ga3 90 1.1 0.55 0.26", "91 Ga3 91 1.4 2.81 2.81", "92 Ga3 92 1.2 1.88 1.88", "93 Ga3 93 0.9 1.52 0.59", "94 Ga3 94 0.6 2.06 1.79", "95 Ga3 156 2.5 2.07 none", "96 Ga3 96 1.0 2.84 1.76", "97 Ga3 97 0.8 0.91 0.88", "98 Ga4 98 0.7 1.26 1.26", "99 Ga3 99 1.0 2.22 2.22", "100 Ga3 100 1.4 0.93 0.93", "101 Ga3 101 1.4 1.62 1.40", "102 Ga3 102 0.7 0.77 0.69", "103 Ga3 103 0.7 1.83 1.83", "104 Ga3 104 1.2 2.37 1.97", "105 Ga3 105 0.8 2.22 1.97", "106 Ga3 106 1.0 1.38 1.36", "107 Ga3 78 1.5 0.79 1.46", "108 Ga3 108 0.6 1.81 0.00", "109 Ga3 109 0.8 1.12 1.12", "110 Ga3 110 1.0 3.40 3.40", "111 Ga3 111 0.9 2.10 2.10", "112 Ga3 112 0.8 2.99 1.96", "113 Ga3 154 2.9 0.51 1.35", "114 Ga3 114 0.7 2.70 2.70", "115 Ga3 115 1.1 2.21 2.21", "116 Ga3 116 0.9 1.69 1.69", "117 Ga4 117 0.9 0.49 0.14", "118 Ga3 118 0.9 2.19 2.19", "119 Ga4 119 0.7 1.88 1.51", "120 Ga3 120 1.2 0.82 0.42", "121 Ga4 121 0.7 0.57 0.57", "122 Ga3 122 0.8 2.72 2.38", "123 Ga3 123 0.7 1.75 1.75", "124 Ga3 124 0.6 2.55 1.93", "125 Ga3 125 0.9 0.78 0.73", "126 Ga3 126 1.4 2.10 2.10", "127 Ga3 127 1.3 0.70 0.25", "128 Ga3 128 1.0 0.86 0.86", "129 Ga3 129 1.3 1.50 1.50", "130 Ga3 130 1.5 2.05 1.98", "131 Ga3 131 1.5 2.19 2.19", "132 Ga3 132 0.3 1.17 1.04", "133 Ga3 108 1.7 1.70 1.66", "134 Ga3 134 1.4 1.58 1.29", "135 Ga3 135 0.4 2.83 2.55", "136 Ga3 136 0.9 0.85 0.79", "137 Ga3 137 1.1 1.50 1.42", "138 Ga3 138 1.1 1.92 1.92", "139 Ga3 139 1.4 1.81 1.81", "140 Ga3 89 2.1 0.67 1.06", "141 Ga3 141 0.6 2.20 2.04", "142 Ga3 142 0.7 2.09 1.62", "143 Ga3 143 0.8 1.76 1.66", "144 Ga4 98 2.7 1.26 3.71", "145 Ga3 145 0.8 1.04 0.45", "146 Ga3 146 0.8 3.35 3.08", "147 Ga3 147 1.6 2.73 2.73", "148 Ga3 108 1.5 1.96 1.98", "149 Ga3 149 1.3 2.55 2.55", "150 Ga3 150 1.0 0.85 0.20", "151 Ga3 151 0.8 1.35 1.27", "152 Ga3 152 1.1 1.80 1.80", "153 Ga3 153 1.2 2.29 2.29", "154 Ga3 154 1.3 0.51 0.51", "155 Ga3 155 1.5 1.67 1.67", "156 Ga3 156 0.7 1.86 1.61", "157 Ga3 157 1.3 2.12 2.09", "158 Ga3 158 1.1 2.16 2.03", "159 Ga3 97 1.9 1.52 1.00", "160 Ga3 160 1.4 2.13 1.92", "161 Ga3 161 1.3 2.46 2.46", "162 Ga3 162 1.0 2.15 2.15", "163 Ga3 163 1.2 0.99 0.99", "164 Ga3 164 0.9 2.00 1.49", "165 Ga3 165 1.2 0.46 0.28", "166 Ga3 166 0.5 0.99 0.99", "167 Ga3 167 1.0 0.40 0.40", "168 Ga3 168 0.6 1.74 1.74", "169 Ga3 169 1.2 1.76 1.75", "170 Ga3 170 1.1 2.42 1.59", "171 Ga3 171 1.5 1.33 1.33", "172 Ga3 172 1.0 1.57 1.57", "173 Ga3 173 1.0 2.06 2.06", "174 Ga3 102 1.8 0.83 1.81", "175 Ga3 175 0.6 1.51 1.07", "176 Ga3 176 0.6 2.24 2.03", "177 Ga3 177 0.8 3.29 3.29", "178 Ga3 178 1.3 0.76 0.76", "179 Ga3 166 1.5 1.15 0.66"], "after_a_plain_relaxation": {"mean_eV": 1.68, "standard_deviation_eV": 0.7, "mean_by_metals_eV": {"Ga4": "1.09 at 5 sites", "Ga3": "1.71 at 102 sites"}}}, "cell's_gap_eV": {"r²SCAN": 2.52, "HSE06": 3.67, "DD-PBE0": 4.97, "HISS": 4.71, "HSE06, relaxed": 3.71}, "lowest_at_charge_+2": [{"site": "O 108 (Ga3)", "its_metals_in_the_perfect_film_(and_how_many_O_each_has)": "Ga at 1.84 Å (5 O), Ga at 1.86 Å (5 O), Ga at 2.14 Å (5 O)", "film's_change": {"furthest_move": "Ga by 1.42 Å", "move_over_0.5_Å": "4 Ga and 5 O", "bonds_broken": "5 Ga–O", "bonds_made": "7 Ga–O"}, "atoms_within_3.5_Å_xyz": "O -0.44 -1.30 0.31; O 0.43 1.37 0.03; Ga 1.04 -0.19 1.21; Ga -1.38 1.45 -0.30; Ga 0.65 -2.10 -0.94; O 2.07 -1.28 -0.01; Ga -2.22 -1.47 0.13; O -2.61 0.11 -0.78; O 0.21 0.85 2.71; Ga 1.46 2.28 -1.24; O 0.31 -1.60 -2.65; O 0.80 1.39 -2.72; O -2.16 2.03 1.27; O 0.92 -1.70 2.67; O -1.68 2.43 -1.87", "formation_energy_eV": {"r²SCAN": 3.79, "HSE06": 4.23, "DD-PBE0": 5.44, "HISS": 5.41, "HSE06, relaxed": 4.28}}, {"site": "O 108 (Ga3)", "its_metals_in_the_perfect_film_(and_how_many_O_each_has)": "Ga at 1.84 Å (5 O), Ga at 1.86 Å (5 O), Ga at 2.14 Å (5 O)", "film's_change": {"furthest_move": "O by 1.39 Å", "move_over_0.5_Å": "7 O and 4 Ga", "bonds_broken": "8 Ga–O", "bonds_made": "8 Ga–O"}, "atoms_within_3.5_Å_xyz": "O -0.42 -1.29 0.30; O 0.44 1.36 -0.01; Ga 1.04 -0.18 1.18; Ga -1.37 1.44 -0.36; Ga 0.69 -2.13 -0.91; O 2.10 -1.28 0.01; Ga -2.21 -1.46 0.15; O -2.62 0.09 -0.77; O 0.19 0.82 2.69; Ga 1.46 2.29 -1.30; O 0.39 -1.64 -2.62; O 0.81 1.34 -2.77; O -2.13 2.07 1.19; O 0.91 -1.73 2.69; O -1.66 2.37 -1.94", "formation_energy_eV": {"r²SCAN": 3.83, "HSE06": 4.23, "DD-PBE0": 5.43, "HISS": 5.36, "HSE06, relaxed": 4.28}}, {"site": "O 108 (Ga3)", "its_metals_in_the_perfect_film_(and_how_many_O_each_has)": "Ga at 1.84 Å (5 O), Ga at 1.86 Å (5 O), Ga at 2.14 Å (5 O)", "film's_change": {"furthest_move": "O by 1.36 Å", "move_over_0.5_Å": "7 O and 3 Ga", "bonds_broken": "8 Ga–O", "bonds_made": "7 Ga–O"}, "atoms_within_3.5_Å_xyz": "O -0.41 -1.22 0.29; O 0.51 1.40 -0.09; Ga 1.06 -0.13 1.16; Ga -1.32 1.46 -0.43; Ga 0.69 -2.09 -0.90; O 2.10 -1.25 0.00; Ga -2.19 -1.43 0.15; O -2.60 0.11 -0.79; O 0.24 0.87 2.66; Ga 1.49 2.35 -1.39; O 0.33 -1.65 -2.62; O -2.07 2.10 1.12; O 0.87 1.36 -2.86; O 0.91 -1.71 2.68", "formation_energy_eV": {"r²SCAN": 3.88, "HSE06": 4.24, "DD-PBE0": 5.41, "HISS": 5.28, "HSE06, relaxed": 4.28}}], "lowest_at_charge_0,_from_228_starts": [{"site": "O 127 (Ga3)", "trapped_electrons": {"of_the_highest_filled_level": "Ga with 3 O has 20% (and gains 0.60 e), Ga with 3 O has 19% (and gains 0.60 e)", "closest_of_those_metals": "Ga–Ga at 2.37 Å, against 3.00 in the perfect film"}, "film's_change": {"furthest_move": "Ga by 1.04 Å", "move_over_0.5_Å": "2 Ga", "bonds_broken": "1 Ga–O", "bonds_made": "1 Ga–O"}, "atoms_within_3.5_Å_xyz": "Ga -1.09 1.00 -0.26; Ga 0.99 0.26 -1.13; O 1.59 -1.57 -1.01; O -2.22 -0.49 -0.97; O 0.58 2.66 -0.04; O 2.57 0.96 -0.25; O -1.95 1.44 1.35; O -1.71 -1.28 1.89; Ga 0.76 -2.83 0.02; O 1.02 -2.15 1.74; O 1.59 0.81 2.40; Ga 1.96 2.20 1.03; O 1.04 0.72 -2.94; O -1.07 -3.05 -0.08; Ga -2.66 -1.89 0.22; Ga 2.31 -0.91 2.30; O -1.96 2.62 -0.88", "formation_energy_eV": {"r²SCAN": 2.92, "HSE06": 2.84, "DD-PBE0": 3.01, "HISS": 3.29, "HSE06, relaxed": 2.84}}, {"site": "O 86 (Ga3)", "trapped_electrons": {"of_the_highest_filled_level": "Ga with 4 O has 22% (and gains 0.67 e), Ga with 3 O has 19% (and gains 0.57 e)", "closest_of_those_metals": "Ga–Ga at 2.39 Å, against 3.05 in the perfect film"}, "film's_change": {"furthest_move": "O by 0.64 Å", "move_over_0.5_Å": "1 O and 1 Ga", "bonds_broken": "1 Ga–O"}, "atoms_within_3.5_Å_xyz": "Ga 0.98 1.02 -0.30; Ga 0.52 -0.27 1.66; O 0.03 0.75 -1.90; Ga -1.75 0.31 -1.88; O 0.42 2.89 -0.07; O -2.54 -1.16 -1.07; O -0.89 -0.90 2.75; O 0.86 -2.28 1.81; O 2.77 1.46 -0.32; O -0.20 1.63 2.72; O -2.38 1.88 -1.11; O 1.93 0.15 2.84; O 2.10 -2.44 -1.22", "formation_energy_eV": {"r²SCAN": 3.0, "HSE06": 2.82, "DD-PBE0": 2.87, "HISS": 3.01, "HSE06, relaxed": 2.82}}], "level_(+2/0)_from_the_conduction_edge_eV": {"r²SCAN": -0.43, "HSE06": -0.7, "DD-PBE0": -1.27, "HISS": -1.13, "HSE06, relaxed": -0.73}, "methods_agree_on_its_sign": true, "notes": ["The defect was undone at 31 minima of charge +2, and the film gained under 0.05 eV at each."], "run_times": ["rough r²SCAN relaxations of a search, in our DFT code, 138 runs (179 atoms): 272 to 1,751 s each on 4 vCPUs (AMD EPYC, Intel Xeon).", "relaxations with a learned potential, and not DFT, 2 runs (179 atoms): 49 to 81 s each on one shared H100.", "anneals by molecular dynamics, and relaxations with a learned potential, and not DFT, 2 runs (179 atoms): 330 to 366 s each on one shared H100.", "r²SCAN single points at the search's sites, with the search for lower states, in our DFT code, 7 runs (179 atoms): 78 to 83 s each on one H100.", "r²SCAN relaxation and single point, in our DFT code, 8 runs (179 to 180 atoms): 181 to 808 s each on 8 vCPUs (AMD EPYC, Intel Xeon).", "single points in HSE06, DD-PBE0, HISS, with the search for lower states, in our DFT code, 14 runs (179 atoms): 38 to 58 s each on one H100.", "HSE06 relaxation and single point, in our DFT code, 7 runs (179 atoms): 20 to 27 s each on one H100.", "single points in HSE06, DD-PBE0, HISS, with the search for lower states, in our DFT code (180 atoms): 50 s on one H200.", "HSE06 relaxation and single point, in our DFT code (180 atoms): 30 s on one H200.", "rough r²SCAN relaxations of a search, in our DFT code (180 atoms): 46 s on 8 vCPUs (AMD EPYC).", "single points in r²SCAN, HSE06, DD-PBE0, HISS, with the search for lower states, in our DFT code (180 atoms): 123 s on one H200.", "single points in HSE06, with the search for lower states, in our DFT code (180 atoms): 40 s on one H200.", "the whole cell's rough r²SCAN force constants, by finite differences, in our DFT code, 12 runs (179 atoms): 123 to 145 s each on one H100.", "r²SCAN saddle search and single point, in our DFT code, 7 runs (179 atoms): 201 to 340 s each on 8 vCPUs (AMD EPYC).", "HSE06 saddle search and single point, in our DFT code, 7 runs (179 atoms): 24 to 29 s each on one H100.", "the molecule O₂ in each method, in our DFT code (2 atoms): 46 s on one H200."]}